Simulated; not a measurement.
{"formula": "C24H16Cd2N14O6", "space_group": "P-1", "property": "orbital make-up of the electronic states", "method": {"name": "r²SCAN+rVV10, with Löwdin's projections of the states", "program": "our DFT code", "known_error": "In our tests on 61 crystals, our DFT code and VASP agreed within 0.05 eV on a centre and 1 point on a share nine times in ten, but another choice of orbitals often changes a share by 10 to 60% of itself, and typically moves a centre by 0.1 eV, or by 0.3 for an early metal's d and 0.7 for a metal's p."}, "notes": ["Our DFT code projects the states on free atoms' orbitals, made orthogonal by Löwdin's method, and our own script averages over energy, so counts and shares are approximate.", "A shell's centre is the mean energy of the middle 80% of its filled states, over all its element's atoms, and its marks are the means around their 10% and 90% points. Its count includes its share of the bonds, so a formally empty shell has one too.", "In our tests against measurement (in arXiv:1505.05245 and arXiv:2007.11150), r²SCAN put the d states of Zn and Cd 1.6 to 3.2 eV too high.", "Energies are from the valence-band top, and states are counted down to −12 eV, or −17 for Cd 4d. A shell may have gaps between its marks, so its centre is a mean and needn't be a level. Weight in a distant band can pull a mark far out, and the centre too.", "The shares of the highest filled and the lowest empty state are means over any states that are degenerate with them. Those within 0.3 eV can differ, since a flatter band nearby can outweigh that state.", "The rest of the states lies in shells that aren't named, such as most elements' outer s, or in no orbital, as between the atoms. Most metals' empty p shells aren't projected on, so their neighbours' counts and shares take in part of that weight.", "The remaining notes are on the crystal's structure and ground state.", "r²SCAN makes azides too stable beside N₂. So an azide can seem stable though the real one would release energy by giving off N₂.", "The gap in r²SCAN+rVV10 is typically 20 to 30% too narrow, by our tests."], "caution": "Some of these results are doubtful; see the notes after them.", "values": {"filled_shells": {"Cd 4d": {"electrons_per_atom": 10.0, "centre_eV": -6.69, "lower_mark_eV": -7.8, "upper_mark_eV": -5.1}, "C 2p": {"electrons_per_atom": 2.7, "centre_eV": -5.32, "lower_mark_eV": -10.1, "upper_mark_eV": -1.6}, "O 2p": {"electrons_per_atom": 4.5, "centre_eV": -3.5, "lower_mark_eV": -8.6, "upper_mark_eV": -0.8}, "N 2p": {"electrons_per_atom": 3.2, "centre_eV": -4.66, "lower_mark_eV": -8.7, "upper_mark_eV": -0.4}, "H 1s": {"electrons_per_atom": 0.7, "centre_eV": -6.13, "lower_mark_eV": -10.3, "upper_mark_eV": -3.4}}, "shares_within_0.3_eV_of_the_valence_band_top_percent": {"N 2p": 89, "C 2p": 5, "Cd 4d": 2, "O 2p": 2, "the rest": 2}, "shares_within_0.3_eV_of_the_conduction_band_bottom_percent": {"C 2p": 65, "N 2p": 31, "the rest": 4}, "shares_of_the_highest_filled_state_percent": {"N 2p": 82, "Cd 4d": 6, "C 2p": 5, "O 2p": 3, "the rest": 4}, "shares_of_the_lowest_empty_state_percent": {"C 2p": 58, "N 2p": 37, "the rest": 4}}, "structure": {"cell": {"a": 6.23, "b": 10.578, "c": 11.121, "alpha": 107.81, "beta": 95.4, "gamma": 107.08}, "sites": [["Cd", "2i", 0.1877, 0.3174, 0.1973], ["C", "2i", 0.0496, 0.5623, 0.1315], ["C", "2i", 0.0888, 0.3969, 0.9468], ["C", "2i", 0.1243, 0.6232, 0.2738], ["C", "2i", 0.1541, 0.7628, 0.3445], ["C", "2i", 0.1967, 0.2875, 0.9031], ["C", "2i", 0.2255, 0.8116, 0.4771], ["C", "2i", 0.2455, 0.585, 0.4583], ["C", "2i", 0.2698, 0.7212, 0.5355], ["C", "2i", 0.2866, 0.1055, 0.9435], ["C", "2i", 0.2897, 0.2669, 0.793], ["C", "2i", 0.3736, 0.0739, 0.8316], ["C", "2i", 0.3755, 0.1567, 0.7561], ["O", "2i", 0.2015, 0.2735, 0.3938], ["O", "2i", 0.2156, 0.1025, 0.2299], ["O", "2i", 0.2086, 0.0783, 0.4174], ["N", "2i", 0.1298, 0.4603, 0.074], ["N", "2i", 0.1744, 0.537, 0.3306], ["N", "2i", 0.2013, 0.21, 0.9789], ["N", "2i", 0.2179, 0.7606, 0.8555], ["N", "2i", 0.2081, 0.1495, 0.3485], ["N", "2i", 0.3149, 0.6813, 0.8172], ["N", "2i", 0.4111, 0.6015, 0.778], ["H", "2i", 0.1282, 0.8348, 0.2984], ["H", "2i", 0.2452, 0.9195, 0.5325], ["H", "2i", 0.2829, 0.5116, 0.4998], ["H", "2i", 0.2833, 0.0446, 1.0065], ["H", "2i", 0.2933, 0.3348, 0.7369], ["H", "2i", 0.3241, 0.7553, 0.6387], ["H", "2i", 0.4401, 0.9876, 0.8067], ["H", "2i", 0.4418, 0.1368, 0.6684]], "relaxed_in": "r²SCAN+rVV10", "starting_structure": "a measured one from the Crystallography Open Database"}, "ground_state": {"method": "r²SCAN+rVV10", "program": "our DFT code", "energy_above_hull_meV_per_atom": 384, "magnetic_order": "none"}, "notes_on_the_results": {"notes": ["What a shell has below the lowest energy that is counted, as in the 2s bands of N, O and F, is left out, so its count can be short. That limit may run through a band here, so the marks and centres of C 2p and H 1s may depend on it.", "The remaining notes are on the crystal's structure and ground state.", "Its volume ends 6% smaller than in the measured structure from which it began. The calculation leaves out thermal and zero-point expansion."]}, "run_times": {"this_property": ["Our DFT code, r²SCAN+rVV10 single point with density of states (62 atoms, 45 k-points, 360-point k-mesh for the density of states): 3.3 min on 16 vCPUs (AMD EPYC)."]}}